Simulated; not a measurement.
{"formula": "AgCuGeSe3", "space_group": "Cc", "property": "surface energy and work function", "of": {"face": "(1 1 0)", "terminations": ["half a plane of Cu, with Se at 0.75 Å beneath it as cut", "half a plane of Cu, with Se at 0.42 Å beneath it as cut"]}, "method": {"name": "r²SCAN on a slab", "program": "dft", "known_error": "In our r²SCAN tests, work functions were 0.2 eV too low on average and up to 0.7 (37 faces of 16 crystals), and five elements' mean surface energies within 21% of measurement; compounds' are untested."}, "notes": ["The surface stress is rough: in our test on one face of a metal, it went from 0.8 to 1.9 N/m with the mesh and the thickness.", "The cut leaves half of one plane on each side, and a face that ends in a whole plane can have very different values.", "The cut breaks 6.1 Cu–Se (2.39 to 2.45 Å) and 4.1 Ag–Se (2.62 to 2.65 Å) bonds per nm², for the two new faces together.", "The slab's two sides differ, so its energy and stress are their means, and any pair of numbers is in the order of the terminations.", "The slab is bare and stoichiometric. A learned potential (PET-OMat) chose its cut and starting positions, from which r²SCAN relaxed it, with its middle held. A reconstruction may have been missed, and no other thickness was tried.", "The remaining notes are on the crystal's structure and ground state.", "r²SCAN puts Cu's and Ag's filled d levels too high, so such a compound's gap is typically 0.6 to 1.1 eV too narrow, and can close."], "caution": "Some of these results are doubtful; see the notes after them.", "structure": {"cell": {"a": 7.029, "b": 12.172, "c": 7.079, "beta": 111.36}, "sites": [["Ag", "4a", 0, 0.2505, 0], ["Cu", "4a", -0.0023, 0.0849, 0.4864], ["Ge", "4a", 0.0222, 0.417, 0.5151], ["Se", "4a", 0.3703, 0.0724, 0.6349], ["Se", "4a", 0.3823, 0.4305, 0.6252], ["Se", "4a", 0.4028, 0.2474, 0.103]], "relaxed_in": "r²SCAN", "starting_structure": "a calculated one from the Materials Project", "slab": {"atoms": 48, "thickness_A": 11.5, "surface_cell": {"a": 7.08, "b": 14.06, "gamma": 79.5}}}, "values": {"mean_surface_energy_J_per_m2": 0.31, "work_function_eV": null, "mean_tensile_surface_stress_averaged_over_directions_N_per_m": 0.0, "outer_atoms_move_out_from_slab_middle_A": [{"Cu": -1.05}, {"Cu": -1.08}]}, "ground_state": {"method": "r²SCAN", "program": "dft", "energy_above_hull_meV_per_atom": 20, "magnetic_order": "none"}, "notes_on_the_results": {"notes": ["The crystal has next to no gap, but the slab has one of 0.37 eV, and its Fermi level is taken at the middle of that. So its levels are unreliable, and aren't given as values.", "Relaxing forms new Cu–Cu bonds of 2.59 Å.", "It moves Cu atoms by up to 1.5 Å, so the values are of a face that has rearranged, and may no longer end as it was cut.", "The atoms of so soft a crystal can stay where the learned potential left them, with forces under the limit, so the outer atoms' moves are unsure.", "Another cut of this face gives 0.34 J/m², as the mean of its two sides."]}, "run_times": {"this_property": ["The learned potential PET-OMat, first guess at the structure, which DFT may not use (12 atoms): 11 s on 4 vCPUs (Intel Xeon).", "The learned potential PET-OMat, screening and relaxations of candidate slabs, 3 runs (at most 128 atoms): from 64 s (1 face) to 6.4 min (14 faces) on 16 vCPUs (AMD EPYC), summing to 8.6 min.", "r²SCAN relaxation in a fixed cell, 5 runs (cell with vacuum): from 67 s (24 atoms, 36 k-points, 5 steps) to 3.8 min (48 atoms, 18 k-points, 7 steps) on 16 vCPUs (AMD EPYC), summing to 9.8 min.", "r²SCAN single point, 8 runs: from 69 s (24 atoms, 64 k-points, cell with vacuum) to 2.7 min (24 atoms, 384 k-points) on 16 vCPUs (AMD EPYC), summing to 13 min.", "r²SCAN single point (12 atoms, 640 k-points): 3.8 min on 4 vCPUs (Intel Xeon Platinum 8488C).", "r²SCAN single point with band energies, 4 runs (cell with vacuum): from 76 s (24 atoms, 64 k-points, bands at 20 k-points) to 3.1 min (48 atoms, 32 k-points, bands at 17 k-points) on 16 vCPUs (AMD EPYC), summing to 7.5 min.", "Together these used 11 vCPU-hours.", "These runs were for 5 cuts of its faces together."]}}